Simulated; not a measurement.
{"formula": "Cs2TcF7", "space_group": "C2/c", "property": "orbital make-up of the electronic states", "method": {"name": "r²SCAN, with Löwdin's projections of the states", "program": "our DFT code", "known_error": "In our tests on 61 crystals, our DFT code and VASP agreed within 0.05 eV on a centre and 1 point on a share nine times in ten, but another choice of orbitals often changes a share by 10 to 60% of itself, and typically moves a centre by 0.1 eV, or by 0.3 for an early metal's d and 0.7 for a metal's p."}, "notes": ["Our DFT code projects the states on free atoms' orbitals, made orthogonal by Löwdin's method, and our own script averages over energy, so counts and shares are approximate.", "A shell's centre is the mean energy of the middle 80% of its filled states, over all its element's atoms, and its marks are the means around their 10% and 90% points. Its count includes its share of the bonds, so a formally empty shell has one too.", "What a shell has below the lowest energy that is counted, as in the 2s bands of N, O and F, is left out, so its count can be short.", "Energies are from the valence-band top, and states are counted down to −12 eV, or −17 for Cs 5p. A shell may have gaps between its marks, so its centre is a mean and needn't be a level. Weight in a distant band can pull a mark far out, and the centre too.", "The shares of the highest filled and the lowest empty state are means over any states that are degenerate with them. Those within 0.3 eV can differ, since a flatter band nearby can outweigh that state.", "The rest of the states lies in shells that aren't named, such as most elements' outer s, or in no orbital, as between the atoms. Most metals' empty p shells aren't projected on, so their neighbours' counts and shares take in part of that weight.", "The empty d shell of Cs isn't projected on, so the other atoms' shares take in part of that weight.", "These states are calculated without spin–orbit coupling, which would split Cs 5p.", "The remaining notes are on the crystal's structure and ground state.", "r²SCAN can choose the wrong magnetic order, or give one to a crystal that really has none."], "caution": "The crystal's structure or ground state is in some doubt; see the notes after the results.", "structure": {"cell": {"a": 15.293, "b": 6.439, "c": 10.464, "beta": 134.44}, "sites": [["Cs", "8f", 0.1685, 0.0455, 0.2544], ["Tc", "4e", 0, 0.529, 0.25], ["F", "4e", 0, 0.8304, 0.25], ["F", "8f", 0.069, 0.2835, 0.4035], ["F", "8f", 0.0755, 0.3795, 0.9836], ["F", "8f", 0.1562, 0.4651, 0.8223]], "relaxed_in": "r²SCAN", "starting_structure": "a calculated one from the Alexandria database"}, "values": {"filled_shells": {"Cs 5p": {"electrons_per_atom": 6.0, "centre_eV": -6.26, "lower_mark_eV": -6.8, "upper_mark_eV": -4.8}, "Tc 4d": {"electrons_per_atom": 4.2, "centre_eV": -4.33, "lower_mark_eV": -6.5, "upper_mark_eV": 0.0}, "F 2p": {"electrons_per_atom": 5.6, "centre_eV": -3.56, "lower_mark_eV": -5.9, "upper_mark_eV": -2.0}}, "shares_within_0.3_eV_of_the_valence_band_top_percent": {"Tc 4d": 58, "F 2p": 40, "the rest": 2}, "shares_within_0.3_eV_of_the_conduction_band_bottom_percent": {"Tc 4d": 75, "F 2p": 23, "the rest": 2}, "shares_of_the_highest_filled_state_percent": {"Tc 4d": 57, "F 2p": 40, "the rest": 2}, "shares_of_the_lowest_empty_state_percent": {"Tc 4d": 76, "F 2p": 22, "the rest": 2}}, "ground_state": {"method": "r²SCAN", "program": "our DFT code", "energy_above_hull_meV_per_atom": 0, "magnetic_order": "antiferromagnetic", "kind_of_order_is_decided_in_this_method": false}, "notes_on_the_results": {"notes": ["The highest energy at which Cs 5p holds most of the states is −6.09 eV, with no empty range between that and the next filled states.", "The remaining notes are on the crystal's structure and ground state.", "The magnetic order is undecided, since the lowest states are too close to rank with confidence.", "Without a U, the gap in r²SCAN of a compound with moments on an open d shell can be several times too narrow."]}, "run_times": {"this_property": ["Our DFT code, r²SCAN single point with density of states (20 atoms, 5×5×5 k-mesh, 10×10×10 k-mesh for the density of states, spin-polarised): 7.3 min on 16 vCPUs (Intel Xeon)."]}}